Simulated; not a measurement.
{"formula": "FeAuO3", "space_group": "C2/m", "property": "lattice thermal conductivity", "of": {"temperature_K": 300}, "method": {"name": "harmonic phonons by finite displacements in r²SCAN+U", "program": "Our DFT code for the forces and phonopy 4.13 for the interpolation, with our own scripts for the force constants and sums", "known_error": "In our tests of r²SCAN, 11 of 136 crystals with a measured structure had an imaginary mode, and in 7 crystals whose lowest mode was at 20i to 73i cm⁻¹, VASP's lay within 9 cm⁻¹ of it."}, "notes": ["Wavevectors q are in the reciprocal axes of the conventional cell.", "The values leave out spin–orbit coupling.", "The remaining notes are on the crystal's structure and ground state.", "In our tests on oxides, the gap in r²SCAN with a U missed measured ones by 0.5 eV on average, and was about as often too wide as too narrow.", "r²SCAN+U can choose the wrong magnetic order, or give one to a crystal that really has none."], "caution": "Some of these results are doubtful; see the notes after them.", "structure": {"cell": {"a": 10.151, "b": 8.371, "c": 3.003, "beta": 102.91}, "sites": [["Fe", "4i", 0.1778, 0, 0.7024], ["Au", "4g", 0, 0.3161, 0], ["O", "4i", 0.3704, 0, 0.8239], ["O", "8j", 0.1381, 0.1477, 0.1699]], "relaxed_in": "r²SCAN+U (U = 2.5 eV on Fe)", "starting_structure": "a calculated one from the Alexandria database"}, "values": {"conductivity_W_per_m_K": null}, "ground_state": {"method": "r²SCAN+U", "program": "our DFT code", "energy_above_hull_meV_per_atom": 118, "magnetic_order": "antiferromagnetic"}, "notes_on_the_results": {"notes": ["No conductivity was calculated, since the Boltzmann equation needs every phonon to be real.", "There are imaginary modes at 2 of the 9 wavevectors that were calculated. The lowest calculated mode is 62i cm⁻¹ at the zone-boundary point q = (1, 0, 0). It has 71% of its kinetic energy on O, 17% on Au and 12% on Fe. O moves furthest. So the crystal would distort at 0 K, unless zero-point motion prevents it. Heat can make such a structure stable, which harmonic phonons can't show."]}, "run_times": {"this_property": ["Our DFT code, r²SCAN+U single point, 110 runs (spin-polarised): from 74 s (20 atoms, 240 k-points) to 9.4 min (40 atoms, 120 k-points) on 16 vCPUs, summing to 6.7 h.", "Our DFT code, PBEsol+U single point, 4 runs (20 atoms, spin-polarised): from 14 s (24 k-points, light settings) to 31 s (48 k-points) on 4 vCPUs (Intel Xeon), summing to 91 s.", "Our DFT code, PBEsol+U single point, 2 runs (20 atoms, spin-polarised): 30 s (180 k-points) and 36 s (192 k-points) on 16 vCPUs (Intel Xeon).", "Our DFT code, PBEsol+U search for the lowest filling of the orbitals, 2 runs (20 atoms, 12 k-points, spin-polarised, light settings): 11 to 14 s each on 4 vCPUs (Intel Xeon).", "Our DFT code, PBEsol+U relaxation (20 atoms, 80 k-points, spin-polarised, 6 steps): 19 s on 16 vCPUs (Intel Xeon).", "Our DFT code, PBEsol+U single point with band energies, 2 runs (20 atoms, 180 k-points, spin-polarised): 44 s (bands at 27 k-points) and 55 s (bands at 151 k-points) on 16 vCPUs (Intel Xeon).", "Our DFT code, PBEsol+U DFPT permittivity and Born charges with their ground state (20 atoms, 180 k-points, further k-points of its own for the field's response, spin-polarised): 7.6 min on 16 vCPUs (Intel Xeon).", "phonopy, phonon spectrum and thermal properties from given force constants (10 atoms): 4 s on 4 vCPUs (AMD EPYC).", "phonopy, phonon density of states from given force constants (10 atoms): 3 s on 4 vCPUs (AMD EPYC).", "Together these used 109 vCPU-hours."]}}